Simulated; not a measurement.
{"formula": "Ba3Ag8Zn3", "space_group": "Immm", "property": "relaxed structure and formation energy", "method": {"name": "r²SCAN", "program": "dft", "known_error": "On alloys and other crystals with few anions or none in our tests, it missed measured formation enthalpies by 0.05 eV per atom and volumes by 1.5% on average. Its competing phases and elements may have used any of our builds. Put on one zero, their energies agreed within 0.13 meV per atom in nine of ten, but about one magnetic run in fifty ended in another state."}, "notes": ["A learned potential took the relaxation's first steps, and DFT finished it. No distortion of lower symmetry was looked for, except any that an order of spins or orbitals brings, so the crystal may be unstable against one.", "The hull is built from a list of measured and predicted phases of these elements, in the same method. Most of those were relaxed by a learned potential and then loosely by DFT, which in a few left the potential's cell as it was.", "In our tests the cohesive energies of 22 transition metals missed by 0.4 eV per atom on average, and a compound carries its elements' errors in proportion.", "The states at the Fermi level are averaged over about 0.1 eV.", "A label such as Ba1 counts that element's sites, in the structure's order.", "The formation energy is relative to bcc Ba, fcc Ag and hcp Zn.", "Our list of phases has no other structure of this formula, so none was compared."], "values": {"formation_energy_eV_per_atom": -0.175, "energy_above_hull_meV_per_atom": 65, "cohesive_energy_eV_per_atom": 2.57, "band_gap_eV": 0.0, "states_at_fermi_level_per_eV_per_atom": 0.38, "unenhanced_sommerfeld_coefficient_mJ_per_K2_per_mol_of_atoms": 0.91, "density_g_per_cm3": 7.34, "volume_Å3_per_atom": 23.77, "magnetic_order": "none", "dimensions_of_bonding": 3, "is_polar": false, "nearest_neighbours_Å": {"Ag–Zn": 2.65, "Ba–Ag": 3.32}, "neighbours": {"Ba1": "12 Ag (4 at 3.32 and 8 at 3.72 Å), 4 Zn at 3.67 Å and 2 Ba at 4.14 Å", "Ba2": "12 Ag at 3.38 to 3.94 Å, 4 Zn (2 at 3.52 and 2 at 3.56 Å) and 1 Ba at 4.14 Å", "Ag1": "3 Zn (1 at 2.65 and 2 at 2.85 Å), 4 Ag (2 at 2.89, 1 at 2.95 and 1 at 3.05 Å) and 3 Ba (1 at 3.32 and 2 at 3.42 Å)", "Ag2": "1 Zn at 2.65 Å, 4 Ag (2 at 2.89, 1 at 2.95 and 1 at 3.14 Å) and 5 Ba (2 at 3.38, 1 at 3.55 and 2 at 3.72 Å)", "Zn1": "4 Ag at 2.65 Å, 4 Zn at 3.35 Å and 4 Ba at 3.56 Å", "Zn2": "6 Ag (2 at 2.65 and 4 at 2.85 Å), 2 Zn at 3.35 Å and 4 Ba (2 at 3.52 and 2 at 3.67 Å)"}, "lowest_mixture_of_other_formulas": [{"formula": "BaAg3Zn2", "space_group": "Cmcm", "share_of_atoms": 0.643, "formation_energy_eV_per_atom": -0.225, "structure_is_from": "OQMD"}, {"formula": "BaAg2", "space_group": "P6/mmm", "share_of_atoms": 0.286, "formation_energy_eV_per_atom": -0.291, "structure_is_from": "the Materials Project"}, {"formula": "BaAg5", "space_group": "P6/mmm", "share_of_atoms": 0.071, "formation_energy_eV_per_atom": -0.164, "structure_is_from": "the Materials Project"}], "energy_above_that_mixture_meV_per_atom": 65}, "structure": {"cell": {"a": 4.806, "b": 10.224, "c": 13.546}, "sites": [["Ba", "2a", 0, 0, 0], ["Ba", "4i", 0, 0, 0.306], ["Ag", "8l", 0, 0.2883, 0.1124], ["Ag", "8l", 0, 0.3466, 0.3257], ["Zn", "2d", 0.5, 0, 0.5], ["Zn", "4h", 0, 0.2283, 0.5]], "relaxed_in": "r²SCAN", "before_relaxation": {"source": "a calculated one from the Alexandria database", "space_group": "Immm", "cell": {"a": 4.846, "b": 10.311, "c": 13.759}, "sites": [["Ba", "2a", 0, 0, 0], ["Ba", "4i", 0, 0, 0.3066], ["Ag", "8l", 0, 0.2877, 0.1147], ["Ag", "8l", 0, 0.3517, 0.3278], ["Zn", "2d", 0.5, 0, 0.5], ["Zn", "4h", 0, 0.2257, 0.5]]}}, "notes_on_the_results": {"notes": ["The BaAg₂ in the mixture lies 7 meV per atom below a measured form, which is in space group Imma (COD 2009180).", "No lower state came from starting with parallel spins."]}, "run_times": {"relaxation_and_ground_state": ["The learned potential PET-MAD, first guess at the structure, which DFT may not use (14 atoms): 15 s on 4 vCPUs (AMD EPYC).", "r²SCAN single point, 2 runs (14 atoms): 15 s (45 k-points, spin-polarised) and 38 s (135 k-points, light settings) on 4 vCPUs (Intel Xeon).", "r²SCAN single point, 3 runs (14 atoms): from 19 s (135 k-points, spin-polarised, light settings) to 26 s (288 k-points) on 16 vCPUs (Intel Xeon), summing to 69 s.", "r²SCAN relaxation (14 atoms, 135 k-points, 6 steps): 25 s on 16 vCPUs (Intel Xeon).", "r²SCAN single point with band energies (14 atoms, 135 k-points, bands at 148 k-points): 39 s on 16 vCPUs (Intel Xeon).", "Together these used 40 vCPU-minutes."]}}